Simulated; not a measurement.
{"formula": "Sn6P2Se3S", "space_group": "C2/m", "property": "relaxed structure and formation energy", "method": {"name": "r²SCAN+rVV10", "program": "dft"}, "notes": ["A learned potential took the relaxation's first steps, and DFT finished it. No distortion of lower symmetry was looked for, except any that an order of spins or orbitals brings, so the crystal may be unstable against one.", "The values with spin–orbit coupling rest on a further run, with no atom moved. All the others leave it out.", "The hull is built from a list of measured and predicted phases of these elements, in the same method. Most of those were relaxed by a learned potential and then loosely by DFT, which in a few left the potential's cell as it was.", "The states at the Fermi level are averaged over about 0.1 eV.", "A label such as Sn1 counts that element's sites, in the structure's order.", "Our list of phases has no other structure of this formula, so none was compared."], "values": {"formation_energy_eV_per_atom": -0.272, "energy_above_hull_meV_per_atom": 76, "cohesive_energy_eV_per_atom": 3.53, "band_gap_eV": 0.0, "states_at_fermi_level_per_eV_per_atom": 0.36, "unenhanced_sommerfeld_coefficient_mJ_per_K2_per_mol_of_atoms": 0.86, "density_g_per_cm3": 5.96, "volume_Å3_per_atom": 24.23, "magnetic_order": "none", "formation_energy_with_spin_orbit_eV_per_atom": -0.262, "band_gap_with_spin_orbit_eV": 0.0, "states_at_fermi_level_with_spin_orbit_per_eV_per_atom": 0.37, "dimensions_of_bonding": 3, "is_polar": false, "nearest_neighbours_Å": {"Sn–P": 2.79, "Sn–S": 2.85, "Sn–Se": 2.87}, "neighbours": {"Sn1": "2 P at 2.81 Å, 3 Se (1 at 2.87 and 2 at 2.98 Å) and 1 S at 2.93 Å [SnP₂Se₃S octahedron, angles 86 to 93°]", "Sn2": "3 P (2 at 2.79 and 1 at 2.81 Å) and 3 Se (2 at 2.98 and 1 at 3.03 Å) [SnP₃Se₃ octahedron, angles 86 to 94°]", "Sn3": "1 P at 2.80 Å, 2 S at 2.85 Å and 3 Se (2 at 2.92 and 1 at 3.03 Å) [SnPS₂Se₃ octahedron]", "P": "6 Sn (2 at 2.79, 1 at 2.80 and 3 at 2.81 Å)", "Se1 and Se2": "6 Sn at 2.87 to 3.03 Å", "S": "6 Sn (4 at 2.85 and 2 at 2.93 Å)"}, "shortest_distances_of_other_pairs_Å": {"Sn–Sn": 3.82}, "lowest_mixture_of_other_formulas": [{"formula": "SnSe", "space_group": "Pnma", "share_of_atoms": 0.5, "formation_energy_eV_per_atom": -0.478, "structure_is_from": "the Materials Project"}, {"formula": "SnP", "space_group": "P-3", "share_of_atoms": 0.333, "formation_energy_eV_per_atom": -0.064, "structure_is_from": "our own calculations"}, {"formula": "SnS", "space_group": "Pnma", "share_of_atoms": 0.167, "formation_energy_eV_per_atom": -0.522, "structure_is_from": "the Materials Project"}], "energy_above_that_mixture_meV_per_atom": 76}, "structure": {"cell": {"a": 17.988, "b": 4.043, "c": 8.235, "beta": 103.88}, "sites": [["Sn", "4i", 0.1679, 0, 0.5979], ["Sn", "4i", 0.1731, 0, 0.0704], ["Sn", "4i", 0.4941, 0, 0.2528], ["P", "4i", 0.334, 0, 0.1665], ["Se", "2a", 0, 0, 0], ["Se", "4i", 0.3322, 0, 0.6674], ["S", "2c", 0, 0, 0.5]], "relaxed_in": "r²SCAN+rVV10", "before_relaxation": {"source": "a calculated one from the Alexandria database", "space_group": "C2/m", "cell": {"a": 18.187, "b": 4.108, "c": 8.296, "beta": 104.25}, "sites": [["Sn", "4i", 0.1676, 0, 0.5966], ["Sn", "4i", 0.1733, 0, 0.0685], ["Sn", "4i", 0.4939, 0, 0.2527], ["P", "4i", 0.3334, 0, 0.1655], ["Se", "2a", 0, 0, 0], ["Se", "4i", 0.3327, 0, 0.6666], ["S", "2c", 0, 0, 0.5]]}}, "notes_on_the_results": {"notes": ["Through its 2 P, 3 Se and 1 S, Sn1 shares edges with 12 Sn, and corners with 6 Sn (Sn–P/S/Se–Sn 177 to 180°). Through its 3 P and 3 Se, Sn2 shares edges with 12 Sn, and corners with 6 Sn (Sn–P/Se–Sn 177 to 180°). Through its 1 P, 3 Se and 2 S, Sn3 shares edges with 12 Sn, and corners with 6 Sn (Sn–P/S/Se–Sn 178 to 180°).", "The formation energy is relative to grey Sn, black P (measured enthalpies usually start from red P or else from white P, which lies higher), trigonal Se and orthorhombic S₈.", "No lower state came from starting with parallel or opposed spins."], "on_the_method": {"known_error": "On compounds with a large volume per atom in our tests, it missed measured formation enthalpies by 0.06 eV per atom and volumes by 1.7% on average. Its competing phases and elements may have used any of our builds. Put on one zero, their energies agreed within 0.13 meV per atom in nine of ten, but about one magnetic run in fifty ended in another state."}}, "run_times": {"relaxation_and_ground_state": ["The learned potential PET-MAD, first guess at the structure, which DFT may not use (12 atoms): 15 s on 4 vCPUs (AMD EPYC).", "r²SCAN+rVV10 single point (12 atoms, 36 k-points, spin-polarised): 19 s on 4 vCPUs (AMD EPYC).", "r²SCAN+rVV10 single point, 12 runs: from 6 s (12 atoms, 135 k-points, light settings) to 23 s (24 atoms, 72 k-points, spin-polarised, light settings) on 16 vCPUs (AMD EPYC), summing to 2.5 min.", "r²SCAN+rVV10 relaxation, 2 runs (12 atoms): 16 s (135 k-points, 5 steps) and 29 s (288 k-points, 7 steps) on 16 vCPUs (AMD EPYC).", "r²SCAN+rVV10 single point with band energies (12 atoms, 160 k-points, bands at 225 k-points): 16 s on 16 vCPUs (AMD EPYC).", "r²SCAN+rVV10 single point with density of states (12 atoms, 80 k-points, 640-point k-mesh for the density of states): 15 s on 16 vCPUs (AMD EPYC).", "r²SCAN+rVV10+SOC single point with density of states (12 atoms, 80 k-points, 640-point k-mesh for the density of states): 48 s on 16 vCPUs (AMD EPYC).", "Together these used 75 vCPU-minutes."]}}